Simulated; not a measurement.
{"material": "amorphous Si₆₁Mg₃₉ oxynitride with 26% N", "family": "silicate glasses and oxynitrides", "design": {"base": "Si", "second": "Mg", "second_percent": 39, "third": null, "third_percent": 0, "fourth": null, "fourth_percent": 0, "nitrogen": 26}, "nominal_atomic_percent": {"Mg": 16.08, "N": 15.28, "O": 43.48, "Si": 25.16}, "method": "The learned potential PET-MAD-S 1.6 cooled 6 melts of about 102 atoms (starting temperature 3700 to 4100 K) at 81 to 91 K/ps, with its pressure corrected to DFT's, to 45% of their starting temperature, and then to 300 K in a few ps. r²SCAN+rVV10 then relaxed each glass's atoms and volume at 0 K. Springs kept the hot anions from pairing. So fast a quench leaves more disorder than a real glass has, and the composition may really crystallise or unmix. VASP then calculated the cells in r²SCAN+rVV10 at one k-point, without spin. A cell counts as relaxed if no force is over 0.15 eV/Å. A learned potential proposes how the ions follow a strain or a field, and directions in which it slides are pinned. That can leave one cell's modulus a fifth too high. The moduli are Voigt's averages, an upper bound. Neighbours are counted within 1.32 times the cation's usual distance to its three nearest anions, and their means are over the cations. The mean bond length averages each kind of bond's median. The formation energy is from the elements' crystals and molecules, whose runs had their own cutoff and k-meshes, with no correction. The electrons' responses are plain r²SCAN's. The spectrum is of independent electrons on a finer mesh, with the empty bands raised by HSE06's shift. Tauc's line is fitted where α is 30,000 to 200,000 per cm, and no gap is given where it ends well below the cells' lowest transitions. The index is at 633 nm, from ε∞ in a finite field, with that spectrum's dispersion.", "check_against_measurements": {"summary": "Against measurements on dense films and bulk glasses of oxides and oxynitrides, this method's mean error, and its root-mean-square error in a change, were: density 1% low and 5% (45 cases); Young's modulus 18% low and 21% (29 cases); index 1% high and 3% (34 cases); dielectric constant κ 3% low and 37% (76 cases); Tauc gap 13% low and 23% (31 cases, and 1 with no value). Over amorphous materials of all sorts, they were 1% high and 2% for 50 bond lengths, and 1% high and 13% for 53 coordination numbers. No formation energy or thermal conductivity was compared.", "properties": {"density": {"bar": "met", "least_change_taken_as_resolved": "12%"}, "Young's modulus": {"bar": "missed, with an error in a change of 21% (23% among films), against a bar of 11% and 64% for predicting no change", "least_change_taken_as_resolved": "26%"}, "refractive index": {"bar": "missed, with an error in a change of 4.1% among films, against a bar of 3.5% and 19% for predicting no change", "least_change_taken_as_resolved": "7%"}, "dielectric constant κ": {"bar": "missed, with an error in a change of 37% (45% among films), against a bar of 15% and 90% for predicting no change", "least_change_taken_as_resolved": "45%"}, "Tauc gap": {"bar": "missed, with an error in a change of 23%, against a bar of 9% and 39% for predicting no change", "least_change_taken_as_resolved": "26%"}, "mean bond length": {"bar": "missed, with an error in a change of 2.7% among films, against a bar of 2% and 22% for predicting no change", "least_change_taken_as_resolved": "4%"}, "mean coordination number": {"bar": "missed, with an error in a change of 13% (15% among films), against a bar of 10% and 69% for predicting no change", "least_change_taken_as_resolved": "17%"}}}, "density_g_per_cm3": {"mean": 2.805, "standard_error": 0.027, "cells": 6}, "youngs_modulus_gpa": {"mean": 120.987, "standard_error": 3.346, "cells": 6}, "refractive_index": {"mean": 1.693, "standard_error": 0.007, "cells": 4}, "static_dielectric_constant": {"mean": 7.422, "standard_error": 0.299, "cells": 4}, "tauc_gap_ev": {"mean": 5.262, "standard_error": 0.014, "cells": 4}, "mean_coordination": {"mean": 4.328, "standard_error": 0.013, "cells": 6}, "mean_bond_length_angstrom": {"mean": 1.839, "standard_error": 0.002, "cells": 6}, "formation_energy_ev_per_atom": {"mean": -2.453, "standard_error": 0.01, "cells": 6}, "reuss_lower_bound_on_youngs_modulus_gpa": 112.034, "neighbours": {"Mg": {"N": {"number": 1.141, "median_distance_angstrom": 2.159}, "O": {"number": 3.667, "median_distance_angstrom": 2.031}}, "N": {"Mg": {"number": 1.202, "median_distance_angstrom": 2.159}, "Si": {"number": 2.319, "median_distance_angstrom": 1.715}}, "O": {"Mg": {"number": 1.365, "median_distance_angstrom": 2.031}, "Si": {"number": 1.508, "median_distance_angstrom": 1.644}}, "Si": {"N": {"number": 1.416, "median_distance_angstrom": 1.715}, "O": {"number": 2.604, "median_distance_angstrom": 1.644}}}, "spectrum": {"note": "Near and below the gap it includes the defect states that so fast a quench leaves.", "photon_energy_ev": [4.3, 4.8, 5.3, 5.8, 6.3, 6.8, 7.3, 7.8, 8.3], "epsilon_2": [0.004, 0.01, 0.045, 0.109, 0.242, 0.43, 0.674, 1.016, 1.413]}, "notes_on_the_results": {"remarks": ["HSE06's highest filled and lowest empty levels at Γ, which may be a defect's, lie 4.12, 4.42, 4.35, 4.26 eV apart in the cells. It puts the six levels on each side of the gap 0.98 eV further apart, on average, than r²SCAN does.", "Tauc's line is fitted to the cells' mean r²SCAN spectrum of independent electrons, raised by that much, where α is 30,000 to 200,000 cm⁻¹. α first reaches 10,000 cm⁻¹ at 5.50 eV and 100,000 cm⁻¹ at 7.10 eV.", "The cells' own indices are 1.688, 1.695, 1.712, 1.677, and those cells' mean density is 2.801 g/cm³."]}, "run_times": ["melt and quench on the learned potential PET-MAD-S 1.6 (with VASP's single points, to correct its pressure), 6 runs (97 to 104 atoms): 6,625 to 10,714 s each on 4 vCPUs (AMD EPYC).", "r²SCAN+rVV10 relaxation in VASP, 6 runs (97 to 104 atoms): 228 to 1,828 s each on 16 vCPUs (AMD EPYC).", "r²SCAN response to a field in VASP, 4 runs (97 to 104 atoms): 619 to 1,552 s each on 16 vCPUs (AMD EPYC, Intel Xeon).", "r²SCAN+rVV10 force constants in VASP, 4 runs (97 to 104 atoms): 424 to 794 s each on 16 vCPUs (AMD EPYC).", "r²SCAN+rVV10 elastic constants in VASP, 6 runs (97 to 104 atoms): 650 to 1,126 s each on 16 vCPUs (AMD EPYC).", "HSE06 levels in VASP, 4 runs (97 to 104 atoms): 90 to 148 s each on 16 vCPUs (AMD EPYC).", "r²SCAN optical spectrum in VASP, 4 runs (97 to 104 atoms): 338 to 742 s each on 16 vCPUs (AMD EPYC, Intel Xeon)."]}